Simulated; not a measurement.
{"formula": "CaCoN", "space_group": "P4/mmm", "property": "effective masses", "method": {"name": "r²SCAN without spin–orbit coupling or phonons, as the bare bands' conductivity masses, averaged over each edge's carriers at 300 K", "program": "The DFT code and BoltzTraP2 26.3.1", "known_error": "We have no test on magnets, whose masses depend strongly on the functional."}, "notes": ["A carrier's mass is the harmonic mean over directions.", "The distance to the next band is the least at one k-point, among the states within 0.1 eV of the edge.", "The moments are held in their order, which a real crystal may have lost at 300 K. Another order, even of nearly the same energy, can halve or double a heavy mass.", "The remaining notes are on the crystal's structure and ground state.", "r²SCAN can choose the wrong magnetic order, or give one to a crystal that really has none."], "caution": "Some of these results are doubtful; see the notes after them.", "values": {"electron_mass_mₑ": 0.45, "electron_masses_by_direction_mₑ": {"in the ab plane": 0.33, "along c": 1.5}, "electron_density_of_states_mass_mₑ": 2.1, "effective_density_of_conduction_states_at_300_K_per_cm3": 7.5e+19, "distance_to_the_next_conduction_band_of_its_spin_eV": 0.0, "hole_mass_mₑ": 0.17, "hole_masses_by_direction_mₑ": {"in the ab plane": 0.11, "along c": 5.4}, "hole_density_of_states_mass_mₑ": 0.32, "effective_density_of_valence_states_at_300_K_per_cm3": 4.6e+18, "distance_to_the_next_valence_band_of_its_spin_eV": 0.32}, "structure": {"cell": {"a": 3.574, "c": 3.528}, "sites": [["Ca", "1a", 0, 0, 0], ["Co", "1d", 0.5, 0.5, 0.5], ["N", "1c", 0.5, 0.5, 0]], "relaxed_in": "r²SCAN", "starting_structure": "a calculated one from the Alexandria database"}, "ground_state": {"method": "r²SCAN", "program": "dft", "energy_above_hull_meV_per_atom": 23, "magnetic_order": "antiferromagnetic"}, "notes_on_the_results": {"notes": ["Two bands of one spin meet at the conduction bottom, to within 5 meV.", "The gap of these bands, 0.19 eV, is well under HSE06's, 0.76, but HSE06 can overstate the gaps of such compounds, so either may be the nearer.", "The real crystal may be a metal, without these band edges.", "The magnetic cell is twice as large as the crystal's primitive cell. That folds the bands, so the next band can be the same one, brought from another wavevector.", "The remaining notes are on the crystal's structure and ground state.", "The crystal lies 23 meV per atom above another structure of this formula, one built by analogy with a form of CaNiN, in space group P4_2/mmc.", "Calculated moments can open a gap as narrow as this crystal's in one that is really a metal, as r²SCAN's do in TaSe₂, though a real gap may also be wider."]}, "run_times": {"this_property": ["r²SCAN single point with band energies, 2 runs (6 atoms, 432 k-points, spin-polarised): 8 s (bands at 1 k-point) and 13 s (bands at 59 k-points) on 4 vCPUs (AMD EPYC).", "r²SCAN single point with band energies, 5 runs (6 atoms, 432 k-points, spin-polarised): from 7 s (bands at 255 k-points) to 16 s (bands at 320 k-points) on 16 vCPUs (AMD EPYC), summing to 53 s.", "BoltzTraP2, band interpolation and Boltzmann transport (6 atoms, 8 bands, 718 irreducible k-points): 44 s on 4 vCPUs (AMD EPYC).", "Together these used 18 vCPU-minutes."]}}